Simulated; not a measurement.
{"formula": "Am2(CN2)Cl2", "space_group": "C2/m", "property": "electric field gradients and quadrupole couplings", "method": {"name": "r²SCAN", "program": "dft", "known_error": "In our tests on 74 crystals, none a known magnet or with a U, 83 quadrupole couplings lay typically 10% from the measured ones, but small ones can be far off, and in four salts with nearly degenerate d orbitals Fe's Mössbauer splittings were mostly 1.6 to 3 times too large."}, "notes": ["The gradients are for atoms at rest. Vzz is the tensor's principal value of largest size. A coupling is the size of eQVzz/h, for the isotope's tabulated quadrupole moment Q (Stone, IAEA, INDC(NDS)-0833, 2021).", "Spin–orbit coupling is left out, which can move the gradients at and beside Am. In our tests it moved some heavy elements' by next to nothing, and Bi's in Bi₂Se₃ by over half.", "The gradients are those of the magnetic state, whose order, uneven filling of the orbitals or slight distortion can give a site a gradient or an asymmetry that the structure's symmetry forbids. Where it makes a site's atoms differ, the largest is given. An NQR line leaves out the hyperfine field of that order, which would split it.", "The remaining notes are on the crystal's structure and ground state.", "Nearly all the compounds of Am from which the hull is built are copies of like elements' compounds, so a missing competing phase is likelier than usual.", "A partly filled 5f shell has several states in r²SCAN, and a calculation can end in one that is up to 0.1 eV per atom above the lowest, with another gap and another ranking of the magnetic orders. In our tests against measurement, r²SCAN bound trivalent americium too weakly, by about 0.8 eV for each Am atom, and tetravalent by 0.4. So it can make americium divalent where it really isn't.", "The ground state's moments on americium are the spins alone, without the orbital moments that spin–orbit coupling brings. In trivalent americium, the usual kind, the orbital moment cancels the spin, so americium may really have no moment.", "r²SCAN puts the filled 5f levels of americium too high and the empty ones too low, so the real gap may be much wider than r²SCAN's, as it was by 1.5 to 2 eV in our tests of three dioxides.", "The ground state's two gaps alone don't show whether spin–orbit coupling has inverted the bands.", "With spin–orbit coupling a gap in r²SCAN is usually too narrow, unless the bands are inverted, so it needn't be nearer the real one than the gap without.", "r²SCAN can choose the wrong magnetic order, or give one to a crystal that really has none."], "caution": "The crystal's structure or ground state is in some doubt; see the notes after the results.", "values": {"sites": {"Am": {"Vzz_1e21_V_per_m2": null}, "C": {"Vzz_1e21_V_per_m2": -3.97, "asymmetry": 0.04}, "N": {"Vzz_1e21_V_per_m2": 1.4, "asymmetry": 0.05, "isotope": "14N", "quadrupole_coupling_size_MHz": 0.691, "highest_NQR_line_MHz": 0.526}, "Cl": {"Vzz_1e21_V_per_m2": 1.23, "asymmetry": 0.1, "Vzz_axis": "at 21° to its shortest bond (to Am)", "isotope": "35Cl", "quadrupole_coupling_size_MHz": 2.43, "highest_NQR_line_MHz": 1.22}}}, "structure": {"cell": {"a": 9.704, "b": 4.153, "c": 7.167, "beta": 98.71}, "sites": [["Am", "4i", 0.3203, 0, 0.2312], ["C", "2a", 0, 0, 0], ["N", "4i", 0.1153, 0, 0.9479], ["Cl", "4i", 0.3725, 0, 0.6512]], "relaxed_in": "r²SCAN", "starting_structure": "a guess, made by putting other elements into another crystal's structure, with its cell estimated from like compounds, by learned potentials and a fit to DFT's volumes"}, "ground_state": {"method": "r²SCAN", "program": "dft", "energy_above_hull_meV_per_atom": 0, "magnetic_order": "ferromagnetic", "kind_of_order_is_decided_in_this_method": false}, "notes_on_the_results": {"notes": ["In 10²¹ V/m², Vzz comes out as +9.26 (asymmetry 0.27) at Am. That isn't given as a value, since the f shell may be partly filled, and this calculation can't be relied on for which of its orbitals are filled.", "By Löwdin's projections, Cl's p orbital along the axis of Vzz holds 1.78 electrons, and the two across it 1.81 each on average. These counts move charge from anions to cations, so they compare only between sites with like neighbours, and to about 0.03 electron. In our tests an imbalance of under 0.2 electron followed the gradient poorly.", "The remaining notes are on the crystal's structure and ground state.", "The magnetic order is undecided, since the lowest states are too close to rank with confidence.", "The gap depends on the order: in r²SCAN and on the same k-points, another state, with opposed spins and no net moment, has a gap that is 0.16 eV wider."]}, "run_times": {"this_property": ["r²SCAN single point with electric field gradients (7 atoms, 320 k-points, spin-polarised): 13 s on 16 vCPUs (AMD EPYC).", "r²SCAN single point (7 atoms, 320 k-points, spin-polarised): 11 s on 16 vCPUs (AMD EPYC).", "Together these used 6.4 vCPU-minutes."]}}